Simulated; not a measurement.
{"formula": "Ba4Sb2N", "space_group": "I4/mmm", "property": "Bader charges", "method": {"name": "r²SCAN+rVV10, with Bader's analysis of the density", "program": "our DFT code", "known_error": "In our tests on over 100 crystals, our DFT code's and VASP's mean charges of an element differed by 0.01 e in the median, and by about 0.3 e at most, in perchlorates, where our DFT code's match a calculation with all the electrons."}, "notes": ["Sites are numbered by element in the order of the structure's list, and are given only where an element's atoms differ by 0.05 e or more.", "A Bader charge is not an oxidation state: in a salt it's usually smaller, and in an alloy it also counts how the atoms share the space.", "Our own script averages the atoms' charges, and gives any maximum of the density on a bond between two like atoms of a non-metal or metalloid to those atoms.", "Electrons between the atoms, as in an electride, count as an atom's unless the density has a maximum there.", "The values leave out spin–orbit coupling.", "The remaining notes are on the crystal's structure and ground state.", "r²SCAN+rVV10 can give a metal moments that are too large, or that the real one lacks, and can choose the wrong order."], "caution": "The crystal's structure or ground state is in some doubt; see the notes after the results.", "values": {"mean_charges_e": {"Ba": 1.3, "Sb": -1.83, "N": -1.53}, "charges_of_unlike_sites_e": {"Ba1": 1.25, "Ba2": 1.34}, "mean_basin_volumes_Å3": {"Ba": 29.4, "Sb": 58.9, "N": 18.7}}, "structure": {"cell": {"a": 5.267, "c": 18.321}, "sites": [["Ba", "4c", 0, 0.5, 0], ["Ba", "4e", 0, 0, 0.1694], ["Sb", "4e", 0, 0, 0.3621], ["N", "2a", 0, 0, 0]], "relaxed_in": "r²SCAN+rVV10", "starting_structure": "a calculated one from the Alexandria database"}, "ground_state": {"method": "r²SCAN+rVV10", "program": "our DFT code", "energy_above_hull_meV_per_atom": 85, "magnetic_order": "ferromagnetic", "kind_of_order_is_decided_in_this_method": false}, "notes_on_the_results": {"notes": ["The remaining notes are on the crystal's structure and ground state.", "The magnetic order is undecided, since the lowest states are too close to rank with confidence."]}, "run_times": {"this_property": ["Our DFT code, r²SCAN+rVV10 single point with Bader charges (7 atoms, 392 k-points, spin-polarised): 21 s on 16 vCPUs (Intel Xeon)."]}}